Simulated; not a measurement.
{"formula": "Tl2CeBr5", "space_group": "Pnma", "property": "relaxed structure and formation energy", "method": {"name": "r²SCAN+U (U = 1 eV on Ce)", "program": "dft", "known_error": "On oxides and halides of Ce and uranium in our tests, it missed measured formation enthalpies by 0.04 eV per atom on average."}, "notes": ["A learned potential took the relaxation's first steps, and DFT finished it. No distortion of lower symmetry was looked for, except any that an order of spins or orbitals brings, so the crystal may be unstable against one.", "The values with spin–orbit coupling rest on a further run, with no atom moved and the spins started along c. All the others leave it out.", "The hull is built from a list of measured and predicted phases of these elements, in the same method. Most of those were relaxed by a learned potential and then loosely by DFT, which in a few left the potential's cell as it was.", "The energies of the metals with a U, and of O₂, F₂ and Cl₂, each have a shift that is fitted to measured formation enthalpies.", "A label such as Br1 counts that element's sites, in the structure's order.", "The formation energy is relative to hcp Tl, Ce's fitted energy and solid Br₂.", "Our list of phases has no other structure of this formula, so none was compared.", "The electrons with a U may settle in several states, and this is the lowest that a search found in this cell. The moment on Ce is the spin alone, without the orbital moment, which opposes the spin and is usually larger.", "The formation energy isn't corrected for spin–orbit coupling.", "In our tests on UO₂, CeO₂ and CeF₃, the gap in r²SCAN+U was about 1 to 3 eV too narrow (against the measured gaps in Chen and Kaltsoyannis, J. Phys. Chem. C 126, 11426, 2022; Lukens et al., Chemical Science, 2023; and Itoh et al., Journal of Luminescence, 2009).", "r²SCAN+U can choose the wrong magnetic order, or give one to a crystal that really has none."], "caution": "Some of these results are doubtful; see the notes after them.", "structure": {"cell": {"a": 13.401, "b": 9.298, "c": 8.525}, "sites": [["Tl", "8d", 0.1704, 0.0071, 0.0609], ["Ce", "4c", 0.0057, 0.25, 0.5749], ["Br", "4c", 0.0052, 0.25, 0.9298], ["Br", "4c", 0.1876, 0.25, 0.381], ["Br", "4c", 0.2912, 0.25, 0.8412], ["Br", "8d", 0.0746, 0.5453, 0.6723]], "relaxed_in": "r²SCAN+U (U = 1 eV on Ce)", "before_relaxation": {"source": "a calculated one from the Alexandria database", "space_group": "Pnma", "cell": {"a": 13.677, "b": 9.289, "c": 8.669}, "sites": [["Tl", "8d", 0.1727, 0.0027, 0.0528], ["Ce", "4c", 0.0052, 0.25, 0.5755], ["Br", "4c", 0.0072, 0.25, 0.9235], ["Br", "4c", 0.1824, 0.25, 0.3797], ["Br", "4c", 0.2953, 0.25, 0.8387], ["Br", "8d", 0.0762, 0.5446, 0.6663]]}}, "values": {"formation_energy_eV_per_atom": -1.653, "energy_above_hull_meV_per_atom": 0, "band_gap_eV": 1.97, "gap_is_direct": true, "least_direct_gap_eV": 1.97, "density_g_per_cm3": 5.93, "volume_Å3_per_atom": 33.19, "magnetic_order": "ferromagnetic", "kind_of_order_is_decided_in_this_method": false, "net_moment_μB_per_formula_unit": 1.0, "band_gap_with_spin_orbit_eV": 1.9, "dimensions_of_bonding": 3, "is_polar": false, "nearest_neighbours_Å": {"Ce–Br": 2.95, "Tl–Br": 3.35}, "neighbours": {"Tl": "9 Br at 3.35 to 4.01 Å", "Ce": "7 Br at 2.95 to 3.04 Å", "Br1": "1 Ce at 3.03 Å and 4 Tl (2 at 3.35 and 2 at 3.36 Å)", "Br2": "1 Ce at 2.95 Å and 4 Tl (2 at 3.42 and 2 at 3.55 Å)", "Br3": "1 Ce at 2.96 Å and 4 Tl (2 at 3.35 and 2 at 3.42 Å)", "Br4": "2 Ce at 3.01 and 3.04 Å (106° apart) and 3 Tl (1 at 3.57, 1 at 3.59 and 1 at 4.01 Å)"}, "lowest_mixture_of_other_formulas": [{"formula": "Tl3CeBr6", "space_group": "P2_1/c", "share_of_atoms": 0.833, "formation_energy_eV_per_atom": -1.49, "structure_is_from": "OQMD"}, {"formula": "CeBr3", "space_group": "P6_3/m", "share_of_atoms": 0.167, "formation_energy_eV_per_atom": -2.246, "structure_is_from": "the Materials Project"}], "energy_above_that_mixture_meV_per_atom": -37}, "notes_on_the_results": {"notes": ["The lowest orders that were compared lie within 1 meV per magnetic atom of each other, so in this method the crystal would order only below about 10 K, if at all, unless other pairs of spins couple more strongly.", "Through its 9 Br, Tl shares faces with 5 Tl and 1 Ce, edges with 4 Ce, and corners with 8 Tl and 1 Ce. Through its 7 Br, Ce shares faces with 2 Tl, edges with 8 Tl and 2 Ce, and corners with 2 Tl.", "The relaxed crystal is itself among the listed phases, one from Alexandria.", "The magnetic order is undecided, since the lowest states are too close to rank with confidence.", "The gap depends on the order: in r²SCAN+U and on the same k-points, another state, with opposed spins and no net moment, has a gap that is 0.07 eV wider.", "Occupations of the f shells' natural orbitals, out of 1 for each spin, with U = 1 eV on Ce: Ce, majority 1.00, 0.04, 0.02 × 2, 0.01 × 3 and minority 0.02 × 2, 0.01 × 4, 0.00.", "The band gap is direct, at Γ. Both edges of the gap belong to the majority spin."]}, "run_times": {"relaxation_and_ground_state": ["The learned potential PET-MAD, first guess at the structure, which DFT may not use (32 atoms): 11 s on 4 vCPUs (AMD EPYC).", "r²SCAN+U single point, 10 runs (spin-polarised): from 32 s (32 atoms, 8 k-points, light settings) to 4.5 min (64 atoms, 4 k-points, light settings) on 16 vCPUs (Intel Xeon), summing to 23 min.", "r²SCAN+U single point, 6 runs (32 atoms, 8 k-points, light settings): from 82 s to 4.2 min (spin-polarised) on 4 vCPUs (Intel Xeon), summing to 19 min.", "r²SCAN+U search for the lowest filling of the orbitals, 2 runs (32 atoms, 4 k-points, spin-polarised, light settings): 2.7 to 41 min each on 4 vCPUs (Intel Xeon).", "r²SCAN+U relaxation, 3 runs (32 atoms, spin-polarised): from 4.4 min to 8.0 min (both of those: 36 k-points, 2 steps) on 16 vCPUs (Intel Xeon), summing to 19 min.", "r²SCAN+U single point with band energies, 3 runs (32 atoms, spin-polarised): from 56 s (8 k-points, bands at 17 k-points) to 4.8 min (36 k-points, bands at 74 k-points) on 16 vCPUs, summing to 7.4 min.", "r²SCAN+U+SOC single point with band energies (32 atoms, 8 k-points, bands at 17 k-points): 9.0 min on 32 vCPUs (Intel Xeon).", "Together these used 22 vCPU-hours."]}}